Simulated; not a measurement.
{"formula": "HfBe5", "space_group": "P6/mmm", "property": "shifts of the vibrations at Γ with pressure", "method": {"name": "harmonic modes at Γ, from force constants by perturbation theory in r²SCAN, in cells with 2% less and more volume, with the shape and atoms relaxed", "program": "The DFT code, with our own scripts for the modes and their slopes", "known_error": "In our only test on a metal, Sb, the slope was nearly twice the measured one, while in 14 insulators without moments, half of 62 measured slopes, all under 10 cm⁻¹ per GPa, were met within 0.4."}, "notes": ["A Grüneisen parameter is −d ln ν/d ln V, and a slope is that times the frequency over the bulk modulus, both at zero pressure and 0 K.", "In our tests on 20 non-magnetic metals in r²SCAN, 1.5 times the k-points along each axis changed the highest line's Grüneisen parameter by 3% or less in 18, and by 10 and 14% in the other two.", "In our tests, two codes' Grüneisen parameters differed by up to 0.15 for lines above 170 cm⁻¹, and mostly by up to 0.4 for those from 90 to 150, and none under 90 was compared.", "The k-points can move a metal's low modes far: in our tests a denser mesh raised one by half in one metal, and made a large imaginary one real in another.", "The values leave out spin–orbit coupling."], "caution": "Some of these results are doubtful; see the notes after them.", "structure": {"cell": {"a": 4.52, "c": 3.432}, "sites": [["Hf", "1a", 0, 0, 0], ["Be", "2c", "1/3", "2/3", 0], ["Be", "3g", 0.5, 0, 0.5]], "relaxed_in": "r²SCAN", "starting_structure": "a calculated one from the Materials Project"}, "values": {"highest_mode_slope_cm-1_per_GPa": 7.3, "highest_mode_gruneisen_parameter": 1.34, "least_gruneisen_parameter_of_modes_from_50_cm-1": 1.04, "modes": [{"frequency_cm-1": 251, "symmetry": "A2u", "allowed_in": "infrared", "gruneisen_parameter": 1.11, "slope_cm-1_per_GPa": 2.1, "kinetic_energy_and_motion": "Be 80%, Hf 20%"}, {"frequency_cm-1": 327, "symmetry": "E1u", "allowed_in": "infrared", "gruneisen_parameter": 1.59, "slope_cm-1_per_GPa": 3.9, "kinetic_energy_and_motion": "Be 81%, Hf 19%"}, {"frequency_cm-1": 442, "symmetry": "B1u", "allowed_in": "neither Raman nor infrared", "gruneisen_parameter": 1.04, "slope_cm-1_per_GPa": 3.4, "kinetic_energy_and_motion": "Be 100%"}, {"frequency_cm-1": 473, "symmetry": "E2g", "allowed_in": "Raman", "gruneisen_parameter": 1.35, "slope_cm-1_per_GPa": 4.8, "kinetic_energy_and_motion": "Be 100%"}, {"frequency_cm-1": 501, "symmetry": "E1u", "allowed_in": "infrared", "gruneisen_parameter": 1.08, "slope_cm-1_per_GPa": 4.0, "kinetic_energy_and_motion": "Be 99%"}, {"frequency_cm-1": 563, "symmetry": "E2u", "allowed_in": "neither Raman nor infrared", "gruneisen_parameter": 1.27, "slope_cm-1_per_GPa": 5.3, "kinetic_energy_and_motion": "Be 100%"}, {"frequency_cm-1": 571, "symmetry": "B1g", "allowed_in": "neither Raman nor infrared", "gruneisen_parameter": 1.22, "slope_cm-1_per_GPa": 5.2, "kinetic_energy_and_motion": "Be 100%"}, {"frequency_cm-1": 647, "symmetry": "B2u", "allowed_in": "neither Raman nor infrared", "gruneisen_parameter": 1.29, "slope_cm-1_per_GPa": 6.2, "kinetic_energy_and_motion": "Be 100%"}, {"frequency_cm-1": 648, "symmetry": "E1u", "allowed_in": "infrared", "gruneisen_parameter": 1.14, "slope_cm-1_per_GPa": 5.5, "kinetic_energy_and_motion": "Be 100%"}, {"frequency_cm-1": 727, "symmetry": "A2u", "allowed_in": "infrared", "gruneisen_parameter": 1.34, "slope_cm-1_per_GPa": 7.3, "kinetic_energy_and_motion": "Be 100%"}], "bulk_modulus_GPa": 134, "percent_change_of_axes_for_1_percent_of_volume": {"a": 0.32, "c": 0.36}}, "ground_state": {"method": "r²SCAN", "program": "dft", "energy_above_hull_meV_per_atom": 0, "magnetic_order": "none"}, "notes_on_the_results": {"notes": ["If it's really a metal, free electrons largely hide the infrared lines.", "A separate calculation of its harmonic spectrum, by frozen waves, found no imaginary mode at its own wavevectors."]}, "run_times": {"this_property": ["r²SCAN relaxation in a fixed cell, 5 runs (6 atoms, 1,694 k-points, 1 step): 9 to 11 s each on 4 vCPUs (Intel Xeon), summing to 49 s.", "r²SCAN DFPT Γ-point phonons with their ground state, 3 runs (6 atoms, 1,694 k-points): 68 s to 2.9 min each on 16 vCPUs, summing to 6.5 min.", "Together these used 1.8 vCPU-hours."]}}